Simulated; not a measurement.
{"formula": "Cs2Ni3PuF12", "space_group": "C2/m", "property": "electric field gradients and quadrupole couplings", "method": {"name": "r²SCAN+U (U = 2.4 eV on Ni and 1 eV on Pu)", "program": "our DFT code", "known_error": "In our tests on 74 crystals, none a known magnet or with a U, 83 quadrupole couplings lay typically 10% from the measured ones, but small ones can be far off, and in four salts with nearly degenerate d orbitals Fe's Mössbauer splittings were mostly 1.6 to 3 times too large."}, "notes": ["The gradients are for atoms at rest. Vzz is the tensor's principal value of largest size. A coupling is the size of eQVzz/h, for the isotope's tabulated quadrupole moment Q (Stone, IAEA, INDC(NDS)-0833, 2021). A site's number counts its element's sites in the structure's order.", "Spin–orbit coupling is left out, which can move the gradients at and beside Pu. In our tests it moved some heavy elements' by next to nothing, and Bi's in Bi₂Se₃ by over half.", "The gradients are those of the magnetic state, whose order, uneven filling of the orbitals or slight distortion can give a site a gradient or an asymmetry that the structure's symmetry forbids. Where it makes a site's atoms differ, the largest is given. An NQR line leaves out the hyperfine field of that order, which would split it.", "The remaining notes are on the crystal's structure and ground state.", "In our tests on five chlorides and bromides, the gap in r²SCAN with a U was up to 1.5 eV too narrow. We have tested no fluoride, whose gap may be several eV too narrow.", "r²SCAN+U can choose the wrong magnetic order, or give one to a crystal that really has none.", "With a U, an order of the d orbitals can distort a crystal far more than it really does."], "caution": "Some of these results are doubtful; see the notes after them.", "values": {"sites": {"Cs": {"Vzz_1e21_V_per_m2": -1.06, "asymmetry": 0.6, "Vzz_axis": "towards a neighbouring F", "isotope": "133Cs", "quadrupole_coupling_size_MHz": 0.088, "highest_NQR_line_MHz": 0.018}, "Ni1": {"Vzz_1e21_V_per_m2": 5.48, "asymmetry": 0.0, "isotope": "61Ni", "quadrupole_coupling_size_MHz": 21.5, "highest_NQR_line_MHz": 10.7}, "Ni2": {"Vzz_1e21_V_per_m2": 6.43, "asymmetry": 0.05, "isotope": "61Ni", "quadrupole_coupling_size_MHz": 25.2, "highest_NQR_line_MHz": 12.6}, "Pu": {"Vzz_1e21_V_per_m2": null}, "F1": {"Vzz_1e21_V_per_m2": 6.31, "asymmetry": 0.48}, "F2": {"Vzz_1e21_V_per_m2": 8.91, "asymmetry": 0.28}, "F3": {"Vzz_1e21_V_per_m2": 8.9, "asymmetry": 0.16}, "F4": {"Vzz_1e21_V_per_m2": 5.09, "asymmetry": 0.63}}}, "structure": {"cell": {"a": 12.971, "b": 7.463, "c": 7.446, "beta": 124.42}, "sites": [["Cs", "4i", 0.3889, 0, 0.6918], ["Ni", "2a", 0, 0, 0], ["Ni", "4e", 0.25, 0.25, 0], ["Pu", "2c", 0, 0, 0.5], ["F", "4i", 0.0953, 0, 0.3335], ["F", "4i", 0.3074, 0, 0.0396], ["F", "8j", 0.0999, 0.1949, 0.9936], ["F", "8j", 0.1396, 0.21, 0.6659]], "relaxed_in": "r²SCAN+U (U = 2.4 eV on Ni and 1 eV on Pu)", "starting_structure": "a calculated one from the Alexandria database"}, "ground_state": {"method": "r²SCAN+U", "program": "our DFT code", "energy_above_hull_meV_per_atom": 39, "magnetic_order": "ferrimagnetic"}, "notes_on_the_results": {"notes": ["In 10²¹ V/m², Vzz comes out as −75.2 (asymmetry 0.94) at Pu. That isn't given as a value, since the f shell may be partly filled, and this calculation can't be relied on for which of its orbitals are filled.", "The gradient at Ni1 and Ni2 is less sure than the known error says. In our repeats of gradients over 0.3 × 10²¹ V/m² that passed our other checks, our DFT code's and VASP's sizes differed by over a quarter at 17 of 48 sites of Ni and 12 of 44 of Ir, against 4% of all others.", "Where the asymmetry is near 1, Vzz's sign and axis say little.", "The remaining notes are on the crystal's structure and ground state.", "The crystal's relaxation began in space group R-3m with 18 atoms in the primitive cell, and didn't keep that symmetry.", "The ground state's moments on plutonium are the spins alone, without the orbital moments that spin–orbit coupling brings. The real moments on plutonium, and their order, may be quite different, or they may vanish.", "The electrons with a U may settle in several states, and this is the lowest that a search found in this cell."]}, "run_times": {"this_property": ["Our DFT code, r²SCAN+U single point with electric field gradients (18 atoms, 128 k-points, spin-polarised): 54 s on 16 vCPUs (Intel Xeon)."]}}